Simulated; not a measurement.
{"formula": "Sn3GeTe4", "space_group": "R3m", "property": "phonon-limited carrier mobility", "of": {"carriers": "holes"}, "method": {"name": "An attempt at the iterated Boltzmann equation with all phonons and electron–phonon matrix elements in PBEsol at the structure given, dipoles and quadrupoles included, on bands that our own script fitted to HSE06's, with spin–orbit coupling in the bands but not in the permittivities", "program": "ABINIT 10.8.3, and our DFT code for HSE06's bands"}, "notes": ["The mobility is the ordered model's. Order can split the bands' edges, and scattering by disorder is left out, so the disordered alloy's may be several times lower.", "The remaining notes are on the crystal's structure and ground state.", "The ground state's two gaps alone don't show whether spin–orbit coupling has inverted the bands.", "With spin–orbit coupling a gap in r²SCAN+rVV10 is usually too narrow, unless the bands are inverted, so it needn't be nearer the real one than the gap without."], "caution": "Some of these results are doubtful; see the notes after them.", "values": {"drift_mobility_300K_cm2_per_V_s": null}, "structure": {"cell": {"a": 8.819, "c": 11.111}, "sites": [["Sn", "9b", 0.1669, 0.8331, 0], ["Ge", "3a", 0, 0, 0.6442], ["Te", "3a", 0, 0, 0.1822], ["Te", "9b", 0.1613, 0.8387, 0.518]], "relaxed_in": "r²SCAN+rVV10", "starting_structure": "an ordered model of a disordered alloy, made by putting other elements into a structure from the Materials Project or the Crystallography Open Database and relaxing it with the learned potential PET-OMat"}, "ground_state": {"method": "r²SCAN+rVV10", "program": "our DFT code", "energy_above_hull_meV_per_atom": 19, "magnetic_order": "none"}, "notes_on_the_results": {"notes": ["No value is given, since with spin–orbit coupling, PBEsol leaves only 0.03 eV between the valence and conduction states at the band edge, and may even have them in the wrong order, and since our fit of PBEsol's bands to HSE06's misses some of HSE06's levels near the edge by too much.", "The run's numbers follow all the same, and may be far off. Its mobility at 300 K came out at 2,800 cm²/(V s) as a mean over directions, with 2,100 in the basal plane and 4,100 along c.", "The holes lie in one valley at the zone-boundary point k = (0, 0, 1.5) in the cell's reciprocal vectors. The band's next maximum is 0.23 eV further from the gap, in six valleys near k = (0, 0.37, 0.75) in the cell's reciprocal vectors. The band nearest the gap holds 95% of the holes, and the next bands hold the rest.", "Averaged over the holes at 300 K, their conductivity mass is 0.11 mₑ as a mean over directions and their density-of-states mass 0.17 mₑ. The mobility and that conductivity mass imply that they lose their momentum every 180 fs.", "With PBEsol's gap widened by 0.18 eV, and without spin–orbit coupling, the electronic permittivity is 38.6 and the static one 120.1 as a mean over directions. The difference between their inverses, 0.018, and the polar phonons' energy set how strongly those of long wavelength scatter. The highest phonon has 19 meV. At shorter wavelengths the scattering keeps more of PBEsol's own screening.", "With a third as many wavevectors for the carriers, the mobility is 24% higher, so a finer mesh would probably lower it further.", "The remaining notes are on the crystal's structure and ground state.", "In r²SCAN+rVV10, a gap as narrow as this crystal's is often half the real one, or less."], "on_the_method": {"known_error": "It leaves out defects, dopants, polarons and two-phonon scattering, and our tests, in which ten mobilities came out 0.7 to 3.2 times those measured, had no run that failed a check, as this one did."}}, "run_times": {"this_property": ["ABINIT, PBEsol search for band valleys with its ground state (8 atoms, bands with spin–orbit coupling): 33 min on 32 vCPUs (Intel Xeon).", "ABINIT, PBEsol DFPT electron–phonon coupling with its ground state and iterative Boltzmann mobilities (8 atoms, 3×3×3 q-mesh, k-meshes up to 70×70×70 near the band edge, bands with spin–orbit coupling): 4.5 h on 60 vCPUs (Intel Xeon)."]}}